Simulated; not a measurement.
{"formula": "Mn(H2PO4)2·2H2O", "space_group": "P2_1/c", "property": "band gap and magnetic moments under pressure", "method": {"name": "r²SCAN+U+rVV10 (U = 1.7 eV on Mn), from cells of slightly less and more volume with the shape and atoms relaxed, at 0 K", "program": "dft", "known_error": "In our tests of r²SCAN on nine mostly stiff crystals without moments, the gap's dE/d ln V was on average 1.0 eV from the measured one and its dE/dP 7 meV per GPa, though a soft crystal's error per GPa can be many times that, and those tests say nothing of a magnet's slopes."}, "notes": ["Its molecules, chains or layers are only weakly bound to one another, so the modulus, and any slope per GPa, is rough.", "The remaining notes are on the crystal's structure and ground state.", "In our tests on oxides of divalent Mn or Ni, the gap in r²SCAN with a U was mostly too narrow, by up to 1.8 eV.", "r²SCAN+U+rVV10 can choose the wrong magnetic order, or give one to a crystal that really has none."], "caution": "Some of these results are doubtful; see the notes after them.", "structure": {"cell": {"a": 5.261, "b": 10.183, "c": 8.67, "beta": 124.43}, "sites": [["Mn", "2a", 0, 0, 0], ["H", "4e", 0.1205, 0.2235, 0.5096], ["H", "4e", 0.4485, 0.609, 0.0945], ["H", "4e", 0.3962, 0.0458, 0.7194], ["H", "4e", 0.3849, 0.5772, 0.3223], ["P", "4e", 0.0959, 0.7157, 0.8383], ["O", "4e", 0.0232, 0.169, 0.8571], ["O", "4e", 0.1394, 0.17, 0.614], ["O", "4e", 0.1371, 0.6368, 0.3637], ["O", "4e", 0.4076, 0.6424, 0.9741], ["O", "4e", 0.4917, 0.0363, 0.2198]], "relaxed_in": "r²SCAN+U+rVV10 (U = 1.7 eV on Mn)", "starting_structure": "a measured one from the Crystallography Open Database"}, "values": {"gap_slope_with_pressure_meV_per_GPa": null, "gap_slope_with_log_volume_eV": null, "least_direct_gap_slope_with_log_volume_eV": null, "log_moment_slope_with_log_volume": 0.01, "hydrostatic_bulk_modulus_GPa": 42.5}, "ground_state": {"method": "r²SCAN+U+rVV10", "program": "dft", "energy_above_hull_meV_per_atom": 0, "band_gap_eV": 4.57, "magnetic_order": "antiferromagnetic"}, "notes_on_the_results": {"notes": ["With 2% less and more volume (steps of 0.02 in ln V), and the shape and atoms relaxed, in the same magnetic order, the pressure changes by +0.90 and −0.80 GPa, which is a bulk modulus of 42.5 GPa. Each 1% of volume changes a by 0.51%, b by 0.09% and c by 0.14%, and the angles too.", "The r²SCAN+U+rVV10 gap changes by +8 meV when squeezed and by −22 meV when stretched. Those make no single slope. The squeezed side alone gives a dE/d ln V of −0.41 eV and the stretched side −1.10, and neither counts as a result.", "The least direct gap changes by −6 meV when squeezed and by −12 meV when stretched. Those make no single slope. The squeezed side alone gives a dE/d ln V of 0.32 eV and the stretched side −0.59, and neither counts as a result.", "The integral of the spin density's size, which is 0.24 μB per atom, changes by −0.02% when squeezed and by +0.01% when stretched, so d ln m/d ln V is 0.01."]}, "run_times": {"this_property": ["r²SCAN+U+rVV10 relaxation in a fixed cell, 9 runs (42 atoms, 108 k-points, spin-polarised): from 55 s (2 steps) to 2.6 min (8 steps) on 16 vCPUs (AMD EPYC), summing to 14 min.", "r²SCAN+U+rVV10 single point with band energies, 3 runs (42 atoms, 108 k-points, spin-polarised): from 34 s to 41 s (both of those: bands at 44 k-points) on 16 vCPUs (AMD EPYC), summing to 1.9 min.", "Together these used 4.2 vCPU-hours."]}}